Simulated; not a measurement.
{"formula": "Sr2RhGe2", "space_group": "C2/m", "property": "electric field gradients and quadrupole couplings", "method": {"name": "r²SCAN", "program": "dft", "known_error": "In our tests on 74 crystals, 83 quadrupole couplings of various elements lay typically 10% from the measured ones, and within 25% four times in five, though small ones can be far off."}, "notes": ["The gradients are for atoms at rest. Vzz is the tensor's principal value of largest size. A coupling is the size of eQVzz/h, for the isotope's tabulated quadrupole moment Q (Stone, IAEA, INDC(NDS)-0833, 2021). A site's number counts its element's sites in the structure's order."], "caution": "Some of these results are doubtful; see the notes after them.", "structure": {"cell": {"a": 11.887, "b": 4.443, "c": 10.858, "beta": 120.01}, "sites": [["Sr", "4i", 0.0043, 0, 0.1695], ["Sr", "4i", 0.1814, 0, 0.6043], ["Rh", "4i", 0.2796, 0, 0.1223], ["Ge", "4i", 0.3278, 0, 0.9292], ["Ge", "4i", 0.5012, 0, 0.6255]], "relaxed_in": "r²SCAN", "starting_structure": "a guess, made by putting other elements into a known structure and scaling its cell"}, "values": {"sites": {"Sr1": {"Vzz_1e21_V_per_m2": 2.49, "asymmetry": 0.81, "isotope": "87Sr", "quadrupole_coupling_size_MHz": 18.4, "highest_NQR_line_MHz": 2.89}, "Sr2": {"Vzz_1e21_V_per_m2": -3.06, "asymmetry": 0.5, "isotope": "87Sr", "quadrupole_coupling_size_MHz": 22.6, "highest_NQR_line_MHz": 3.69}, "Rh": {"Vzz_1e21_V_per_m2": -4.35, "asymmetry": 0.58}, "Ge1": {"Vzz_1e21_V_per_m2": 9.65, "asymmetry": 0.41, "Vzz_axis": "at 84° to its shortest bond (to Rh)", "isotope": "73Ge", "quadrupole_coupling_size_MHz": 45.7, "highest_NQR_line_MHz": 7.52}, "Ge2": {"Vzz_1e21_V_per_m2": 8.69, "asymmetry": 0.79, "Vzz_axis": "along c (towards a neighbouring Ge)", "isotope": "73Ge", "quadrupole_coupling_size_MHz": 41.2, "highest_NQR_line_MHz": 6.51}}}, "ground_state": {"method": "r²SCAN", "program": "dft", "energy_above_hull_meV_per_atom": 71, "magnetic_order": "none"}, "notes_on_the_results": {"notes": ["By Löwdin's projections, Ge1's p orbital along the axis of Vzz holds 0.86 electrons, and the two across it 0.98 each on average; Ge2's p orbital along the axis of Vzz holds 0.85 electrons, and the two across it 1.08 each on average. These counts move charge from anions to cations, so they compare only between sites with like neighbours, and to about 0.03 electron. In our tests such counts followed large changes of a gradient, but not always those of about 10%.", "At Sr1, Sr2 and Rh, a coarser mesh of k-points may change the gradient by up to a quarter, or by 0.04 × 10²¹ V/m² where it is small.", "Where the asymmetry is near 1, Vzz's sign and axis say little.", "The remaining notes are on the crystal's structure and ground state.", "The crystal's relaxation moved far from the starting structure."]}, "run_times": {"this_property": ["r²SCAN single point with electric field gradients, 2 runs (10 atoms): 22 s (810 k-points) and 56 s (1,944 k-points) on 16 vCPUs (AMD EPYC).", "r²SCAN single point (10 atoms, 432 k-points): 18 s on 16 vCPUs (AMD EPYC).", "Together these used 26 vCPU-minutes."]}}